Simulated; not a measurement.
{"formula": "Cu6InAl", "space_group": "Pmm2", "property": "electric field gradients and quadrupole couplings", "method": {"name": "r²SCAN", "program": "dft", "known_error": "In our tests on 74 crystals, 83 quadrupole couplings of various elements lay typically 10% from the measured ones, and within 25% four times in five, though small ones can be far off."}, "notes": ["The gradients are for atoms at rest. Vzz is the tensor's principal value of largest size. A coupling is the size of eQVzz/h, for the isotope's tabulated quadrupole moment Q (Stone, IAEA, INDC(NDS)-0833, 2021). A site's number counts its element's sites in the structure's order.", "Spin–orbit coupling is left out, which can move the gradients at and beside In. In our tests it moved some heavy elements' by next to nothing, and Bi's in Bi₂Se₃ by over half."], "caution": "Some of these results are doubtful; see the notes after them.", "values": {"sites": {"Cu1": {"Vzz_1e21_V_per_m2": 1.29, "asymmetry": 0.88, "Vzz_axis": "along b (towards a neighbouring In)", "isotope": "63Cu", "quadrupole_coupling_size_MHz": 6.87, "highest_NQR_line_MHz": 3.85}, "Cu2": {"Vzz_1e21_V_per_m2": 0.11, "asymmetry": 0.83, "Vzz_axis": "along b (towards a neighbouring Al)", "isotope": "63Cu", "quadrupole_coupling_size_MHz": 0.606, "highest_NQR_line_MHz": 0.336}, "Cu3": {"Vzz_1e21_V_per_m2": 0.48, "asymmetry": 0.63, "Vzz_axis": "at 82° to its shortest bond (to Cu)", "isotope": "63Cu", "quadrupole_coupling_size_MHz": 2.55, "highest_NQR_line_MHz": 1.36}, "Cu4": {"Vzz_1e21_V_per_m2": 1.57, "asymmetry": 0.66, "Vzz_axis": "towards a neighbouring Al", "isotope": "63Cu", "quadrupole_coupling_size_MHz": 8.36, "highest_NQR_line_MHz": 4.48}, "In": {"Vzz_1e21_V_per_m2": -0.79, "asymmetry": 0.65, "isotope": "115In", "quadrupole_coupling_size_MHz": 14.8, "highest_NQR_line_MHz": 2.38}, "Al": {"Vzz_1e21_V_per_m2": 0.44, "asymmetry": 0.28, "isotope": "27Al", "quadrupole_coupling_size_MHz": 1.56, "highest_NQR_line_MHz": 0.462}}}, "structure": {"cell": {"a": 4.258, "b": 5.348, "c": 4.55}, "sites": [["Cu", "1a", 0, 0, 0], ["Cu", "1d", 0.5, 0.5, 0.3672], ["Cu", "2g", 0, 0.236, 0.5007], ["Cu", "2h", 0.5, 0.2352, 0.8291], ["In", "1b", 0, 0.5, 1], ["Al", "1c", 0.5, 0, 0.3315]], "relaxed_in": "r²SCAN", "starting_structure": "a calculated one from the Alexandria database"}, "ground_state": {"method": "r²SCAN", "program": "dft", "energy_above_hull_meV_per_atom": 29, "magnetic_order": "none"}, "notes_on_the_results": {"notes": ["At Cu1, a coarser mesh of k-points changes the gradient by 5%.", "At Cu2, a coarser mesh of k-points changes the gradient by 30%.", "At Cu3, a coarser mesh of k-points changes the gradient by 8%.", "By Löwdin's projections, Cu1's d orbitals hold 9.76 electrons, and dxy + dx²−y² − (dxz + dyz)/2 − dz² is 0.00, with z along the axis of Vzz; Cu3's d orbitals hold 9.76 electrons, and dxy + dx²−y² − (dxz + dyz)/2 − dz² is 0.00, with z along the axis of Vzz; Cu4's d orbitals hold 9.76 electrons, and dxy + dx²−y² − (dxz + dyz)/2 − dz² is +0.01, with z along the axis of Vzz. These counts move charge from anions to cations, so they compare only between sites with like neighbours, and to about 0.03 electron. A positive imbalance makes Vzz more positive, but uneven p orbitals, which aren't counted, often outweigh it.", "At In and Al, a coarser mesh of k-points may change the gradient by up to a quarter, or by 0.04 × 10²¹ V/m² where it is small.", "Where the asymmetry is near 1, Vzz's sign and axis say little."]}, "run_times": {"this_property": ["r²SCAN single point with electric field gradients, 2 runs (8 atoms): 26 s (1,760 k-points) and 49 s (3,696 k-points) on 16 vCPUs (AMD EPYC).", "r²SCAN single point (8 atoms, 864 k-points): 55 s on 4 vCPUs (AMD EPYC).", "Together these used 24 vCPU-minutes."]}}